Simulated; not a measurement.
{"material": "amorphous Si₈₀Sr₁₂Ca₈ oxide", "nominal_atomic_percent": {"Ca": 2.86, "O": 64.29, "Si": 28.57, "Sr": 4.29}, "how_its_cells_were_made": "The learned potential PET-MAD-S 1.6 cooled 6 melts of about 100 atoms (starting temperature 4100 to 4500 K) at 90 to 99 K/ps, with its pressure corrected to DFT's, to 45% of their starting temperature, and then to 300 K in a few ps. VASP, in r²SCAN+rVV10 without spin, then relaxed each glass's atoms and volume at 0 K. Springs kept the hot anions from pairing. So fast a quench leaves more disorder than a real glass has, and the composition may really crystallise or unmix.", "cell": "Number 5 of 6. One cell's values scatter about the glass's.", "atoms_in_the_cell": {"Ca": 3, "O": 65, "Si": 29, "Sr": 4}, "structure": {"method": "A learned potential's quench, last relaxed in r²SCAN+rVV10 by our DFT code.", "cubic_cell_side_angstrom": 11.283, "positions_angstrom": {"Ca": [[3.16, 8.18, 4.9], [8.23, 11.12, 9.95], [2.0, 1.49, 1.05]], "O": [[0.66, 0.86, 2.74], [11.21, 8.26, 10.78], [3.72, 4.66, 3.35], [4.68, 5.47, 8.09], [7.21, 9.32, 2.63], [8.6, 7.41, 10.11], [2.84, 3.4, 5.58], [7.89, 6.99, 4.31], [8.71, 1.29, 0.33], [3.49, 5.94, 5.64], [1.31, 1.71, 9.82], [9.62, 8.87, 3.76], [9.95, 0.75, 4.54], [10.39, 6.39, 4.09], [6.63, 7.96, 8.47], [6.66, 8.76, 5.97], [6.65, 6.96, 1.79], [4.57, 1.11, 3.14], [5.76, 3.37, 9.45], [10.28, 5.95, 0.13], [2.48, 8.58, 0.31], [9.3, 8.25, 1.25], [3.22, 3.34, 1.04], [8.58, 9.73, 8.24], [4.46, 7.9, 6.95], [1.77, 9.14, 6.41], [5.93, 0.68, 9.64], [10.99, 8.61, 8.03], [1.36, 5.21, 4.45], [5.42, 7.83, 3.86], [2.56, 0.9, 4.93], [6.01, 6.99, 10.59], [0.47, 3.83, 11.26], [3.49, 0.64, 8.77], [8.0, 1.97, 8.94], [9.4, 7.88, 6.22], [3.19, 11.06, 0.92], [7.34, 4.96, 0.09], [7.11, 9.49, 10.81], [1.98, 8.19, 9.03], [5.67, 3.3, 2.29], [5.32, 10.21, 7.87], [9.3, 10.8, 2.12], [4.79, 5.35, 0.95], [1.55, 1.67, 7.17], [1.2, 10.67, 8.54], [8.68, 4.1, 7.51], [5.09, 0.12, 5.44], [9.72, 2.22, 2.56], [5.96, 1.85, 7.26], [0.67, 5.57, 2.05], [10.34, 2.97, 9.29], [7.72, 0.38, 5.93], [1.55, 4.17, 8.84], [4.36, 9.81, 10.25], [1.34, 7.74, 3.58], [9.79, 1.6, 7.08], [1.61, 6.25, 10.89], [0.48, 2.52, 4.77], [3.33, 10.06, 3.87], [6.33, 2.28, 4.69], [4.79, 8.91, 1.47], [7.23, 1.17, 2.53], [6.05, 6.18, 5.94], [10.13, 10.36, 6.27]], "Si": [[8.71, 1.02, 1.89], [8.81, 9.29, 2.39], [5.96, 1.96, 3.14], [5.81, 8.79, 7.35], [9.38, 7.5, 4.65], [6.29, 1.14, 5.86], [9.67, 9.13, 7.27], [1.22, 9.14, 7.9], [4.62, 6.26, 6.76], [9.21, 2.75, 8.08], [6.53, 7.43, 5.01], [0.63, 3.24, 9.65], [6.26, 5.99, 0.57], [1.51, 7.88, 10.54], [3.71, 9.66, 0.48], [4.73, 10.95, 9.19], [1.82, 2.14, 5.64], [0.64, 6.32, 3.52], [10.9, 1.68, 3.62], [7.08, 8.13, 10.05], [6.34, 2.07, 8.83], [3.9, 0.17, 4.31], [5.96, 8.31, 2.36], [9.34, 0.47, 6.01], [0.52, 5.41, 0.47], [4.3, 4.11, 1.92], [1.89, 0.83, 8.53], [2.86, 4.75, 4.71], [9.82, 7.52, 11.18]], "Sr": [[0.75, 10.08, 4.21], [9.13, 3.6, 0.28], [3.64, 4.51, 9.96], [7.07, 5.34, 8.66]]}}, "density": {"method": "The volume that VASP's r²SCAN+rVV10 gave after the learned potential's quench.", "known_error": "It was 4% from the measured density (root mean square) in 45 oxide glasses and dense films.", "g_per_cm3": 2.69}, "thermal_conductivity": {"method": "Calculated by the harmonic theory of Allen and Feldman, in r²SCAN+rVV10 without spin, by our plane-wave PAW DFT code. That relaxed the cell's atoms again at its volume, to 0.003 eV/Å, and found its force constants by perturbation theory, at 500 eV and Γ. They were interpolated to 4×4×4 wavevectors, with the long-ranged forces of the Born charges. A mode's diffusivity sums its couplings to the others by the heat flux, and we gave that sum's delta function a Gaussian's standard deviation of 1.4 meV, which is four spacings of the lower half of the modes. The modes have Bose–Einstein statistics, and the structure is frozen at every temperature. Anharmonicity, the long free paths of sound waves, any electrons' heat and a film's interfaces are left out.", "known_error": "It usually reads low, and it failed its check on films. For about 55 bulk oxide glasses at room temperature, it gave a median 0.8 of the measured value, and 0.65 to 1.1 for eight in ten. About a quarter of those were measured as diffusivities, which we multiplied by our own heat capacities. For 19 oxide and nitride films the median was 0.8 too, but that range was 0.5 to 1.6, and it predicted the changes between one laboratory's films no better than assuming none. In–Zn and In–Ga–Zn oxides read 0.45 to 0.75, and no oxide of Hf or Zr could be checked. Other temperatures are nearly unchecked, and the cold values can be much lower still, as Si₃N₄'s was at 100 K.", "at_300_k_w_per_m_k": 0.848, "along_x_y_and_z_at_300_k_w_per_m_k": [0.934, 0.734, 0.876], "by_temperature_w_per_m_k": {"100 K": 0.432, "150 K": 0.594, "200 K": 0.706, "250 K": 0.787, "300 K": 0.848, "400 K": 0.932, "500 K": 0.984, "600 K": 1.02}}, "dielectric_response": {"method": "Perturbation theory in r²SCAN+rVV10 by our DFT code, on a shifted 2×2×2 mesh, with the ions' part from the harmonic modes at Γ. One soft mode can dominate that part in a cell.", "known_error": "These weren't themselves checked against measurements. In 356 oxide cells both constants were a median 2% above those of a method in VASP, whose static constant erred by about 25% against measured oxides. That one was 1.6 to 1.8 times too high for five of nine films with much La or Zr, and only 0.4 to 0.6 of the four highest measured constants, those of Nb₂O₅, SrTa₂O₆, LaLuO₃ and a bismuth borate.", "electronic_dielectric_constant": 2.39, "static_dielectric_constant": 5.46, "mean_born_charges_e": {"Ca": 2.32, "O": -1.69, "Si": 3.2, "Sr": 2.41}}, "run_times": ["r²SCAN+rVV10 relaxation, perturbation theory with a field and Allen–Feldman sums in our DFT code (101 atoms): 506 s on 16 vCPUs (AMD EPYC)."]}